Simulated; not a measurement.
{"formula": "MgSiO3", "space_group": "P2_1/c", "property": "point defect", "of": {"defect": "Si vacancy", "site": ["Si", "4e", 0.4567, 0.159, 0.2527]}, "method": {"name": "r²SCAN supercell at one k-point, searched from several starting structures in PBEsol, corrected for its size, and set against HSE06's band edges, with the energies of the states that are stable or nearly so from a larger supercell of 160 atoms", "program": "VASP 6.6.1, with our DFT code for the band edges and the permittivity, and pydefect 0.10.1 for the correction", "known_error": "This sort of defect wasn't checked systematically, but donors' levels deeper than 0.1 eV were 0.4 eV from measured ones on average, and anion vacancies' 0.6 eV, and localised holes were up to 0.8 eV too deep; formation energies were 0.5 eV off for Schottky and Frenkel pairs, nearly all in halides, and a like calculation of neutral oxygen vacancies was 0.8 eV off; those tests had no larger supercell."}, "notes": ["At a charge of −2 or above, the vacancy's holes can bond the anions around it in many ways. So further starting structures brought those anions together, or moved one towards the empty site. The most promising new structures, if any, were also relaxed in r²SCAN, and count where it finds them clearly lower. A still lower one isn't ruled out.", "The remaining notes are on the crystal's structure and ground state.", "The gap in r²SCAN is typically 20 to 30% too narrow, by our tests."], "caution": "Some of these results are doubtful; see the notes after them.", "structure": {"cell": {"a": 9.375, "b": 8.81, "c": 5.166, "beta": 103.28}, "sites": [["Mg", "4e", 0.2441, 0.0127, 0.4573], ["Mg", "4e", 0.2489, 0.6536, 0.4652], ["Si", "4e", 0.0536, 0.1629, 0.825], ["Si", "4e", 0.4567, 0.159, 0.2527], ["O", "4e", 0.1057, 0.193, 0.1543], ["O", "4e", 0.1239, 0.6604, 0.7474], ["O", "4e", 0.1344, 0.0176, 0.7447], ["O", "4e", 0.3665, 0.6604, 0.1797], ["O", "4e", 0.3769, 0.5009, 0.6979], ["O", "4e", 0.3938, 0.2185, 0.5115]], "relaxed_in": "r²SCAN", "starting_structure": "a measured one from the Crystallography Open Database"}, "values": {"host_band_gap_eV": 6.72, "stable_charges": [2, 1, 0, -3, -4], "further_charges_may_be_stable": true, "transition_levels": [{"charges": "+2/+1", "above_valence_band_eV": 0.59, "below_conduction_band_eV": 6.14}, {"charges": "+1/0", "above_valence_band_eV": 1.76, "below_conduction_band_eV": 4.96}, {"charges": "0/-3", "above_valence_band_eV": null, "below_conduction_band_eV": null}, {"charges": "-3/-4", "above_valence_band_eV": 4.0, "below_conduction_band_eV": 2.72, "kind": "hole localised at the defect"}], "formation_energy_with_fermi_level_at_valence_band_top_eV": {"+2": 3.8, "+1": 4.38, "0": 6.14, "-1": 9.38, "-3": 14.98, "-4": 18.98}, "formation_energy_with_fermi_level_in_mid_gap_eV": 4.9, "growth_for_these_energies": {"favours_the_defect": "most", "chemical_potentials_from_elements_at_0_K_eV": {"Si": -6.93}, "in_equilibrium_with": ["O₂ gas at 1000 K and 1 bar", "solid Mg₂SiO₄ from the Materials Project"]}, "opposite_growth": {"chemical_potentials_from_elements_at_0_K_eV": {"Si": 0.0}, "in_equilibrium_with": ["elemental Si"], "adds_to_formation_energy_eV": 6.93}, "unpaired_electrons": {"+2": 0, "+1": 1, "0": 0, "-3": 1, "-4": 0}, "capture_of_a_carrier": {"charge_before": 0, "captures": "electron", "zero_phonon_line_eV": 3.49, "relaxation_energy_eV": 3.73, "mean_phonon_energy_meV": 63, "huang_rhys_factor": 59.0, "classical_barrier_to_nonradiative_capture_eV": 0.0, "emission_peak_if_radiative_eV": null, "emission_width_at_300_K_eV": null}}, "ground_state": {"method": "r²SCAN", "program": "our DFT code", "energy_above_hull_meV_per_atom": 0, "magnetic_order": "none"}, "notes_on_the_results": {"notes": ["Charges from +4 to −4 were calculated, in a supercell of 80 atoms whose images lie 9.6 Å apart. There, at one mean-value k-point, away from Γ, VASP relaxed 153 defect structures with PBEsol, and then, with r²SCAN, the best at each charge that the defect held. A relaxation stops, often at its first step in the second functional, once it is predicted to gain under 4 meV more in the first or 8 meV in the second, and that gain is counted. One that runs out of steps may have up to 50 meV left. The size correction (after Kumagai and Oba) uses a static permittivity of 6.0 to 7.5 by axis. Each of two sites of Si had its own search through the charges. The numbers here are for the site Si2, on which the defect costs least in r²SCAN, to within 0.1 eV, in mid-gap.", "Aligned by the mean electrostatic potential, HSE06's valence-band top lies 0.88 eV below r²SCAN's, and its conduction-band bottom 0.22 eV above r²SCAN's, whose gap is 5.63 eV with the supercell's settings. Unless it is said below, a deep level stays put while those edges move, so its depth changes by that edge's shift.", "With r²SCAN, VASP also relaxed the states that are stable or nearly so in a larger supercell, of 160 atoms whose images lie 12.3 Å apart, and corrected them likewise. That changed their energies by +0.09 eV at +2, +0.02 eV at +1, +0.02 eV at 0, 0.00 eV at −1, +0.15 eV at −2, +0.29 eV at −3 with the hole trapped and +0.43 eV at −4. The results include those changes, while the structures, the relaxation that follows a capture and any other state's energy are the first cell's. Counting from the valence-band top, the first cell alone gave (+2/+1) at 0.66 eV; (+1/0) at 1.76 eV; (0/−3) unsettled at 2.86 eV; (−3/−4) at 3.86 eV. A still larger cell might move (−3/−4) and the formation energy by up to as much again, either way.", "The level (0/−3) isn't settled, since if the localised hole comes out too deep, it comes out too near the valence band. The crossing (0/−4) doesn't depend on that, and lies 3.21 eV above the valence-band top. At the level (−3/−4) the hole is localised on a single O (one with 1 Mg and 1 Si neighbours). Its energy is taken from the orbital that it empties, in the distorted cell with that orbital filled, since r²SCAN would spread it out, and moves with the valence-band top from r²SCAN to HSE06.", "At a charge of −4, one Mg atom nearby moves 2.7 Å, into the empty site, and then has 4 O at 1.86 to 1.92 Å. At a charge of 0, one O atom nearby moves 1.6 Å, into the empty site, and then has 2 O at 1.46 Å. At a charge of +1, with one unpaired electron and 74% of the atoms' spin on two O, one O atom nearby moves 1.7 Å, into the empty site, and then has 2 O at 1.37 to 1.48 Å. At a charge of +2, one O atom nearby moves 1.7 Å, into the empty site, and then has 2 O at 1.33 to 1.38 Å. At a charge of −3 the defect has the localised hole. 81% of its orbital is on one O, with 8% on another O nearby. The first O's bond to Si, of 1.56 Å, lengthens by 0.09 Å, and its bond to Mg, of 1.86 Å, lengthens by 0.09 Å.", "At a charge of 0 the defect can capture an electron from the conduction-band bottom, which frees 3.49 eV. The atoms then move, by 3.5 amu^½ Å in mass-weighted distance, and give 3.73 eV to phonons, which is more than that, so it gives off no light. Of that relaxation, 0.41 eV is the correction for the cell's size, mostly for the ions' polarisation beyond it. The motion and its forces are only those within the cell. By the forces that set off that motion, the phonons' mean energy is 63 meV, and so the Huang–Rhys factor is 59. The two states' parabolas cross 0.00 eV up, which is the classical barrier to capture without light. Any error in HSE06's gap passes into these energies. This capture is at the level (0/−1), 3.23 eV above the valence-band top and 3.49 eV below the conduction-band bottom. That isn't among the levels above, since the state at a charge of −1 misses being stable by 0.28 eV where it comes nearest. In that state, with one unpaired electron and 68% of the atoms' spin on one O, one O atom nearby moves 1.4 Å, and then has 1 O at 1.39 Å. Stiff modes rule the phonons' mean energy, so the Huang–Rhys factor is a lower bound. The electron is taken from its band's edge, though by this method it first traps itself in this crystal, by 0.41 eV, which would lower the zero-phonon line by as much. In our tests in GaN, this method's emission peaks were 0.15 to 0.9 eV too low.", "The levels on the other site are only for information, and are from r²SCAN's energies in the first supercell, counted from HSE06's valence-band top. On Si1 it costs 0.68 eV more in mid-gap, and has (+2/+1) at 0.55 eV; (+1/0) at 1.36 eV; (0/−1) at 2.74 eV; (−1/−3) unsettled at 3.30 eV; (−3/−4) at 5.03 eV. Another site is within 0.1 eV of the cheapest somewhere in the gap, and its donor and deepest levels may differ from the reported site's by over 0.25 eV, so the real crystal may have both sites' levels.", "With the Fermi level at the conduction-band bottom, Mg on Si's site and a distant vacancy of Mg together cost 2.1 eV less, so there this vacancy may turn into such a pair. By this method a hole also traps itself in the perfect crystal, by 1.08 eV, so no more than the rest of its depth binds it to the defect.", "These numbers aren't settled, and are only for information. Counted from the valence-band top, the runs put the level (0/−3) at 2.95 eV.", "With the Fermi level at the valence-band top, the formation energy is 13.54 eV at a charge of −2. By these runs that charge is never stable.", "O₂ is taken as no richer than at 1000 K and 1 bar, and all else is at 0 K. With the Fermi level less than 1.98 eV below the conduction-band bottom its energy is below zero, so it would form until it had pushed the Fermi level back.", "The size correction reaches 4.7 eV in the first supercell, so the energy at a charge of −4 is less sure. The level (+2/+1) lies inside r²SCAN's own valence band, and would leave the gap if it moved with that edge to HSE06's. By this method, the last hole at a charge of +2 is bound hardly more deeply, if at all, than one that traps itself in the perfect crystal, which gains 1.08 eV with its self-interaction avoided. So it may belong or pass to the host, and that charge may not be stable. At a charge of −4 it has in effect become Mg on Si's site beside a vacancy of Mg. No barrier to that change was calculated, so a plain vacancy may persist, with other levels. Only the nearest neighbours are listed, so longer bonds may be left out. An element's sites are numbered in the order in which the structure lists them. HSE06 often makes so wide a gap too narrow, by a few tenths of an eV or, in the widest, by over 2 eV, so levels may lie further from one edge or both than is given, and one just inside the true gap may be missed. The edges' error also passes into the formation energies of charged states, and of those with a shallow or localised carrier."]}, "run_times": {"this_property": ["Our DFT code, r²SCAN single point (40 atoms, 24 k-points): 24 s on 4 vCPUs (Intel Xeon 6975P-C).", "Our DFT code, HSE06 single point with band energies (40 atoms, 16 k-points, bands at 4 k-points): 3.5 min on 16 vCPUs (AMD EPYC).", "Our DFT code, r²SCAN single point with band energies (40 atoms, 54 k-points, bands at 4 k-points): 43 s on 4 vCPUs (AMD EPYC 7R13).", "Our DFT code, r²SCAN DFPT Γ-point phonons, permittivity and Born charges with their ground state (40 atoms, 24 k-points, further k-points of its own for the field's response): 2.1 min on 16 vCPUs (AMD EPYC).", "pydefect, finite-size charge corrections, 163 runs: 2 to 7 s each on 4 vCPUs, summing to 7.3 min.", "Its runs, timed or not, include those on the perfect crystal, and any on an element, but not those behind its hull of competing phases."]}}